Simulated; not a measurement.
{"step": "NH2* → NH* + H*", "face": "Cu(111)", "about": "Part of a network of reactions for the thermal atomic layer deposition of Cu on itself. The slab was cut from the crystal at rev-vdW-DF2's lattice (a = 3.608 Å), and is 6.2 Å thick, with its lowest 50% of atoms held. In rev-vdW-DF2's tests of this slab with Cl, CO and an adatom, a finer k-mesh than the energies' moved an energy of adsorption by up to 0.02 eV (1.4%), a wider cell (where the site was the same) by 0.03 eV (2.2%), and more held layers by 0.04 eV (3.0%), where the percentages are of those energies' mean size.", "method": "Plane-wave PAW DFT in our DFT code. rev-vdW-DF2 made the structures and vibrations, from starts that learned potentials proposed, and r²SCAN+rVV10, optB88-vdW and RPBE are single points on those structures. optB88-vdW is close kin to rev-vdW-DF2, so their agreement shows little, and RPBE has no dispersion, so it binds large fragments too weakly. A star marks what is adsorbed. Each fragment is alone in its cell on a clean face, where a film that grows is crowded and rough. Energies are electronic, with no zero-point energy unless they say so. The slab is Cu64, with its lowest 32 atoms held, in a cell of 0.90 nm² by 22.5 Å, with a dipole correction. Its k-mesh is 2×2 shifted for structures and 4×4 shifted for energies, which are extrapolated from a Gaussian smearing of 0.2 eV. Each energy had a search for lower electronic states. rev-vdW-DF2's also tested for a magnet, and the other methods have spin only where it found one. Wavenumbers are with the slab held still, so by the reduced mass the stretch of a bond to one of its atoms is too low, by up to about half where that atom is much the lighter. Reactants and products are each at their lowest found, and apart, from runs that aren't among those timed here. Atoms count as bonded within 1.22 times the sum of their covalent radii plus 0.1 Å, and hollows of different stacking aren't told apart.", "search": "The learned potential PET-MAD began 18 scans and 40 guesses with the bonds half made, and refined the lowest, which it also tried at 24 other places. Another learned potential climbed from 32 copies of the lowest tops. DFT tried 3 of the lowest paths, and a lower one may exist. Moves between sites and conformers are taken to be faster than the step. One calculator jumped between all these structures, which is the likely cause of any warning on its trajectory's energy.", "known_errors": ["Against 15 barriers of small molecules on Ru, Rh, Ir and NiAl, derived from measurements (three are those of functionals that match molecular beams, one of them RPBE), the mean absolute error was 0.41 eV (46% of the mean size) in rev-vdW-DF2, 0.50 (55%) in r²SCAN+rVV10, 0.35 (39%) in optB88-vdW and 0.16 (18%) in RPBE. On average rev-vdW-DF2 put the 7 from the gas 0.56 eV (77%) too low, the 5 splittings on the surface 0.29 eV (31%) too low and the 3 recombinations 0.28 eV (22%) too high. In rev-vdW-DF2, 29 differences between them of over 0.2 eV (0.87 on average) were 58% off, and 86% had the right sign. So rev-vdW-DF2 missed our pass mark (0.2 eV and 25%, with differences under 50% off and 85% right in sign). RPBE met it. Trends between faces are barely tested. No measured case had a halogen, a precursor or a large ligand, or was on Mo or a silicide.", "A random 162 steps were searched again on PET-MAD alone, about three times as hard and from another seed. In rev-vdW-DF2 its top was over 0.1 eV lower (about 14% of a typical barrier) in 24, and that much higher in 11. Only 10 of the lower ones were converged saddles that lead to the products, and those were at most 0.5 eV lower.", "As a test of the program alone, VASP made r²SCAN+rVV10 single points on the same structures for 1099 steps of smaller fragments without spin. Its barriers differed from our DFT code's by a mean 0.004 eV (0.6% of their mean size), and by at most 0.03."], "outcome": "The top is a saddle that was converged on DFT's forces, with a negative curvature along its mode. DFT relaxations from its two sides gave the structures before and after it. Those could stop at 0.05 eV/Å, so either may be a shelf and no true minimum.", "top_above_the_reactants_eV": {"rev-vdW-DF2": 1.43, "r²SCAN+rVV10": 1.42, "optB88-vdW": 1.49, "RPBE": 1.57, "range": "0.15 eV, 10% of their mean size (0.07 eV without RPBE)"}, "reaction_energy_eV": {"rev-vdW-DF2": 0.41, "r²SCAN+rVV10": 0.29, "optB88-vdW": 0.45, "RPBE": 0.52, "range": "0.23 eV, 55% of their mean size (0.16 eV without RPBE)", "signs": "agree"}, "rates": {"about": "By transition-state theory, at kT/h over the highest in free energy of the top and the two sides, with no tunnelling, diffusion or count of equivalent paths. Where two fragments meet, a constant is per site, and is to be multiplied by both coverages. The adsorbate's atoms vibrate harmonically on a rigid slab, with imaginary modes and those under 50 cm⁻¹ raised to that, which understates the entropy of what is loosely bound.", "°C": [200, 300, 400], "forward": {"rev-vdW-DF2_zero_point_change_to_the_top_eV": -0.2, "rev-vdW-DF2_prefactor_over_the_top_at_300_°C_per_s": "5.7e+12", "log10_rate_constant_per_s": {"rev-vdW-DF2": [-0.4, 2.0, 3.6], "r²SCAN+rVV10": [-0.2, 2.1, 3.7], "optB88-vdW": [-1.1, 1.4, 3.1], "RPBE": [-1.9, 0.7, 2.6], "range": [1.7, 1.4, 1.1], "range_without_RPBE": [0.9, 0.7, 0.6]}}, "backward": {"rev-vdW-DF2_zero_point_change_to_the_top_eV": -0.06, "rev-vdW-DF2_prefactor_over_the_top_at_300_°C_per_s": "1.6e+13", "log10_rate_constant_per_s": {"rev-vdW-DF2": [2.9, 4.8, 6.1], "r²SCAN+rVV10": [1.8, 3.8, 5.3], "optB88-vdW": [2.6, 4.5, 5.9], "RPBE": [2.6, 4.5, 5.9], "range": [1.1, 1.0, 0.8], "range_without_RPBE": [1.1, 1.0, 0.8]}}}, "in_rev-vdW-DF2": {"apart": {"NH2*": "N to 2 Cu", "H*": "H to 3 Cu", "NH*": "N to 3 Cu"}, "along_the_path": {"before": {"eV_against_the_top_on_the_structures_mesh": -1.43, "parting_N1–H3_Å": 1.02, "bonded": "N to 2 Cu"}, "top": {"eV_against_the_top_on_the_structures_mesh": 0.0, "parting_N1–H3_Å": 1.62, "bonded": "N to 3 Cu; H to 2 Cu"}, "after": {"eV_against_the_top_on_the_structures_mesh": -0.84, "parting_N1–H3_Å": 2.85, "bonded": "N to 3 Cu; H to 3 Cu"}}, "at_the_top": {"bonds_to_the_slab_Å": {"N1–Cu(s)": [1.92, 1.95, 1.99], "H3–Cu(s)": [1.63, 1.79]}, "own_bonds_Å": {"N1–H2": 1.03}, "bader_charge_e": -0.68, "bader_charges_e": {"N1": -1.05, "H2": 0.38, "H3": -0.01}, "work_function_eV": {"clean": 5.02, "with_it": 4.72}, "d_band_centre_of_the_bonded_atoms_when_clean_eV": -2.44, "largest_move_of_a_slab_atom_Å": 0.18, "wavenumbers_cm-1": "1061i 271 351 463 527 625 807 1271 3375", "structure_Å": "N1 0.00 0.00 1.23; H2 0.02 0.02 2.25; H3 -1.04 -1.24 1.11; Cu(s) 0.16 -1.60 0.06; Cu(s) -1.27 0.86 0.06; Cu(s) 1.41 0.73 0.10; Cu(s) -2.44 -1.52 0.03"}}, "run_times": ["a search for a fragment's poses with the learned potential PET-MAD (67 atoms): 65 s on 16 vCPUs (Intel Xeon).", "a search for a step's saddles with the learned potential PET-MAD (67 atoms): 558 s on 16 vCPUs (Intel Xeon).", "rev-vdW-DF2 search for a saddle and its ends in our DFT code, with the learned potential PET-MAD choosing the steps, 2 runs (67 atoms): 392 to 766 s each on 16 vCPUs (AMD EPYC, Intel Xeon).", "rev-vdW-DF2 relaxation of a slab in our DFT code (64 atoms): 33 s on 16 vCPUs (AMD EPYC).", "rev-vdW-DF2 single point on a slab in our DFT code, with a search for lower electronic states, 3 runs (64 to 67 atoms): 61 to 458 s each on 16 vCPUs (AMD EPYC, Intel Xeon).", "r²SCAN+rVV10 single point on a slab in our DFT code, with a search for lower electronic states, 2 runs (64 to 67 atoms): 146 to 156 s each on 16 vCPUs (AMD EPYC).", "optB88-vdW single point on a slab in our DFT code, with a search for lower electronic states, 2 runs (64 to 67 atoms): 51 to 139 s each on 16 vCPUs (AMD EPYC, Intel Xeon).", "RPBE single point on a slab in our DFT code, with a search for lower electronic states, 2 runs (64 to 67 atoms): 38 to 42 s each on 16 vCPUs (AMD EPYC).", "searches for saddles and their ends with a learned potential, and not DFT (67 atoms): 26 s on one shared H100.", "rev-vdW-DF2 force constants of an adsorbate by finite differences in our DFT code (67 atoms): 288 s on 16 vCPUs (Intel Xeon)."]}